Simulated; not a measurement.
{"formula": "Zr2FeZn3", "space_group": "R-3m", "property": "optical response and colour of a metal", "method": {"name": "r²SCAN", "program": "dft", "known_error": "In our tests on 21 metals, its reflectance near 633 nm missed the measured one by 4 percentage points in the median, but by 19 to 28 in copper, TiN and AuAl₂, and in an earlier test by 38 in VN."}, "notes": ["The spectrum is that of independent particles, without local fields or spin–orbit coupling. The free electrons' damping isn't calculated, but taken as 0.1 eV. The transitions between bands are smeared by 0.1 eV, and their lifetimes, which would smooth peaks and dips, are left out.", "A reflectance is a flat surface's at normal incidence, and the colour is that of its mirror reflection in daylight. They and ε are means over polarisations. The film is free-standing and has that mean ε, and the sunlight is AM1.5G. The sphere is far smaller than the wavelength, and a value for a range is a mean over photon energy.", "These are the figures of the magnetic order that is given, and can change much with that order. The plasma energy and colour can be far off if the moments are false.", "The lowest plasmon is taken as the first energy at which ε₁ rises through zero with an ε₂ under 2, or under 5 if that zero is sharp. The strongest peak of energy loss can lie far higher. Over 8 eV ε₁ often grazes zero, so the plasmon can be many eV wide, and another zero could have counted. Its energy hasn't been tested against measurement.", "The remaining notes are on the crystal's structure and ground state.", "r²SCAN puts the magnetic metals Cr, Fe and Co too low in energy beside many of their compounds, so one that has been made can seem unstable, most of all where that element is among its competing phases.", "r²SCAN can give a metal moments that are too large, or that the real one lacks, and can choose the wrong order."], "structure": {"cell": {"a": 5.143, "c": 12.798}, "sites": [["Zr", "6c", 0, 0, 0.3744], ["Fe", "3a", 0, 0, 0], ["Zn", "9d", 0.5, 0, 0.5]], "relaxed_in": "r²SCAN", "starting_structure": "a calculated one from the Alexandria database"}, "values": {"unscreened_plasma_energy_of_free_electrons_eV": 3.57, "least_unscreened_plasma_energy_over_polarisations_eV": 3.34, "polarisation_of_plasmon_and_onset": "none, as they are those of the mean ε", "lowest_plasmon_eV": 15.04, "interband_onset_eV": null, "reflectance_percent": {"450 nm": 47, "550 nm": 53, "633 nm": 59, "650 nm": 60}, "permittivity_at_633_nm": {"ε1": -4.9, "ε2": 20}, "interband_ε2": {"0.5 eV": 44, "0.75 eV": 41, "1 eV": 39, "1.25 eV": 35, "1.5 eV": 29, "2 eV": 19, "3 eV": 12, "5 eV": 7.0}, "plasmonic_quality_−ε1/ε2_at_633_nm": 0.24, "colour_CIELAB": {"L*": 78, "a*": 2, "b*": 6, "C*": 7}, "sunlight_absorbed_by_an_opaque_piece_percent": 42, "daylight_through_a_10_nm_film_percent": 27, "width_of_hyperbolic_range_eV": 0.0, "absorption_of_a_small_sphere_in_water_um2_per_um3": {"400 to 700 nm": 17, "700 to 1350 nm": 4.5}, "mean_interband_ε2_from_800_to_2500_nm": 37}, "ground_state": {"method": "r²SCAN", "program": "dft", "energy_above_hull_meV_per_atom": 73, "magnetic_order": "ferrimagnetic"}, "notes_on_the_results": {"notes": ["The free electrons' plasma energy is 3.57 eV (3.7 across c and 3.3 along c). The mean ε₁ first rises through zero at 0.62 eV, but with an ε₂ of 47 that is too damped to count as a plasmon. The lowest zero that is sharp, or has little loss, is the plasmon at 15.04 eV.", "Up to 8 eV, the mean ε₂ of the transitions between bands has a local peak of 10 at 6.2 eV. It is already over 1 at 0.3 eV, the lowest energy that is looked at, so no onset is given. A clear window, in which it stays under 1 just above the plasmon, is looked for only where the plasmon lies under 5 eV.", "At 633 nm, depending on the polarisation, it reflects 58% across c and 61% along c, a contrast of 2 points by the unrounded values.", "The absorption of a small sphere of it in water has no strong, clear peak between 0.5 and 5 eV, but rises to 61 μm² per μm³ by 5 eV. The sphere's plasmon needs ε₁ near −3.5 and a small ε₂.", "From 3.07 eV to 3.45 eV, ε₁ is negative for one polarisation and positive for another, and that is the widest of several such stretches. But to count as hyperbolic it has to be larger in size than ε₂ in both, and no such range is 0.05 eV wide. Within that stretch it comes nearest at 3.28 eV, where ε is 0.77 + 12i across c and −1.5 + 11i along c."]}, "run_times": {"this_property": ["r²SCAN single point with independent-particle optics (6 atoms, 1,024 k-points, 84 bands, k·p interpolation between the k-points, spin-polarised): 96 s on 4 vCPUs (AMD EPYC)."]}}